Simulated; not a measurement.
{"material": "amorphous SiO₂/largely crystalline HfO₂ with an oxide layer of 50% Ga and 50% Yb", "family": "dipole layers between amorphous silica and largely crystalline hafnia", "design": {"dopant": "Ga", "codopant": "Yb", "share": 50}, "added_cations_1e14_per_cm2": {"Ga": 3.63, "Yb": 3.63}, "method": "Learned potentials made this structure. NEP89 quenched the two films, and PET-MAD relaxed them, and then, with every mass set to 25 u, melted the middle of the stack at 5000 K, held it at 3200 K for 4.5 ps, cooled it to 1400 K in 9 ps and then to 100 K, and relaxed it. r²SCAN in VASP at 420 eV (PAW, Γ point, dipole correction) then relaxed it for up to 12 steps, towards 0.12 eV/Å. Atoms tagged 0 stayed where the potentials put them, and those tagged 2 moved as one body. A threshold shift is the vacuum step of a blank, which is the same stack with a layer of HfO₂, less this stack's. The learned potential is poor for open 4f shells, so it melted Lu in place of Yb, and only the DFT relaxation tells the two apart. There Yb is trivalent, with its 4f electrons held in the core, so their levels are left out of the gap. Our DFT code has no PAW file of Eu, Gd or Yb with 4f in the core, so VASP calculated these cells. The undoped ones are our DFT code's.", "check_against_measurements": "This method missed its check: for six elements, differences between mean shifts were 0.32 V off, where 0.25 was allowed and predicting no change gives 0.44. That supports a large change's direction, and not its size. The other quantities are unchecked. No measured shift was compared for Ga. No measured shift was compared for Yb.", "limits": "There is no silicon channel, gate metal or fixed charge, and the layer was put at the interface by hand. The potentials have no explicit long-range electrostatics. PET-MAD's energies favour large dipoles more than r²SCAN's do, so it probably exaggerates differences between layers. The slab's free faces can set its gap. The melt's height is fixed by an assumed volume for each oxide, which the added thickness mostly repeats.", "note": "This is one small glass. Its step scatters from glass to glass by 0.6 to 1.2 V, depending on the layer, so only the mean of many is a prediction. A state's shares are of its weight inside VASP's PAW spheres, and another division would give other shares.", "zero_of_the_shifts": "The blank only adds HfO₂ to HfO₂, which should shift nothing, yet its vacuum step lies 0.26 ± 0.05 V from that of the stack with no layer, for an unknown cause. So the zero of these shifts is unsure by about that much, and those from the blank were mostly more negative than the measured ones.", "threshold_shift_of_all_cells_V": {"mean": 0.029, "standard_error": 0.077, "cells": 128, "mean_from_the_stack_with_no_layer": 0.294}, "r2SCAN": {"vacuum_step_hafnia_less_silica_eV": -2.023, "slab_gap_eV": 3.664, "highest_filled_state_shares": {"O": 0.93, "Si": 0.0, "Hf": 0.03, "Yb": 0.02, "Ga": 0.01}, "lowest_empty_state_shares": {"O": 0.16, "Si": 0.0, "Hf": 0.83, "Yb": 0.0, "Ga": 0.01}, "threshold_shift_V": 0.405, "largest_force_left_eV_per_angstrom": 0.113, "dopants": {"Ga": {"effective_coordination_number": 4.17, "oxygen_bond_angstrom": 1.893, "share_of_its_oxygens_on_Si": 0.27, "share_of_its_oxygens_on_Hf": 0.8}, "Yb": {"effective_coordination_number": 4.78, "oxygen_bond_angstrom": 2.216, "share_of_its_oxygens_on_Si": 0.76, "share_of_its_oxygens_on_Hf": 0.29}}, "Si_O_Si_bridges": 39, "oxygens_on_one_Si": 18, "O_O_bonds": 0}, "structure_from_the_learned_potentials": {"cell_angstrom": [10.5, 10.5, 28.0], "elements": "O O O O Si O Si O O O O O Si O O Si Si Si O Si Si O O O Si O Si O O Si O O O Si O O O O O Si Si O O Si O O O O O Si Si O O O O O O Si Si O Si O O O Si Si O O Si O O Si O O Hf Hf O O O O O O O O O Hf Hf O Hf O Hf Hf Hf Hf O O Hf O Hf O O O O O O O O Hf Hf O Hf Hf Hf O O O Hf O O O O O O Hf O Hf O O O O O O Hf Hf O O O Hf O O O O Hf Hf Yb Ga O Yb O O O Ga O O O Yb O O Yb Ga O O Ga O", "tags": "10110000110111101011100100001110110111110001000101110100000011100101001011211212112221121211122221221211121222221122222121121111121221211112221211111111111111111111", "positions_angstrom": [[2.462, 7.212, 10.132], [8.443, 6.073, 7.572], [6.367, 5.671, 12.199], [5.113, 0.464, 11.528], [9.724, 2.888, 8.054], [2.887, 0.908, 7.758], [4.263, 3.494, 6.726], [10.034, 6.24, 5.562], [0.833, 9.202, 9.846], [9.628, 1.726, 12.201], [4.219, 4.968, 6.059], [9.296, 6.26, 10.178], [3.701, 1.722, 8.893], [4.048, 6.603, 12.81], [0.936, 4.972, 11.467], [7.697, 0.242, 5.583], [3.845, 1.493, 11.742], [8.454, 5.959, 5.939], [7.184, 1.743, 10.793], [5.118, 3.825, 15.373], [7.256, 8.737, 13.703], [3.634, 6.554, 7.921], [2.22, 6.694, 5.756], [8.331, 3.838, 11.394], [1.938, 1.7, 6.672], [7.77, 4.581, 5.349], [6.352, 8.117, 5.843], [4.83, 7.526, 5.699], [7.239, 4.666, 9.188], [6.135, 0.617, 10.269], [9.828, 0.106, 17.559], [3.028, 2.708, 5.97], [8.918, 8.816, 8.724], [8.697, 5.319, 8.977], [8.655, 2.882, 6.866], [9.336, 2.048, 9.44], [3.474, 9.203, 14.454], [3.187, 1.703, 15.582], [2.983, 1.541, 10.343], [8.773, 2.352, 10.974], [7.491, 9.409, 8.226], [9.236, 10.458, 5.14], [0.541, 7.594, 7.657], [1.586, 8.281, 10.943], [6.641, 9.567, 5.111], [3.904, 3.24, 8.318], [10.012, 4.357, 8.688], [6.79, 9.812, 9.636], [6.643, 8.289, 7.426], [3.807, 6.49, 9.577], [5.41, 7.012, 11.937], [2.492, 9.151, 11.936], [7.672, 0.173, 7.217], [0.472, 7.509, 11.842], [0.144, 10.117, 7.424], [0.609, 8.67, 5.256], [5.844, 3.1, 6.555], [0.024, 8.908, 8.505], [0.727, 7.261, 6.057], [7.322, 1.73, 5.031], [10.243, 6.028, 11.477], [4.287, 3.02, 12.004], [3.945, 5.048, 10.317], [1.306, 0.767, 5.5], [0.179, 10.134, 5.794], [2.412, 9.867, 13.399], [0.671, 2.4, 7.472], [5.067, 7.272, 10.341], [3.73, 6.478, 6.323], [7.495, 7.1, 5.297], [5.247, 1.268, 9.075], [7.357, 3.101, 5.938], [10.099, 5.318, 19.285], [10.066, 1.976, 19.219], [7.287, 7.145, 22.541], [1.083, 3.677, 18.825], [9.587, 8.83, 15.672], [8.435, 1.896, 22.969], [4.464, 7.62, 17.052], [8.761, 3.647, 21.156], [9.318, 5.848, 15.405], [7.238, 9.135, 18.364], [3.184, 5.392, 22.966], [0.787, 3.643, 20.963], [0.748, 8.895, 22.921], [0.92, 0.093, 18.864], [9.085, 2.017, 17.36], [8.436, 8.894, 22.969], [6.117, 3.58, 18.694], [6.035, 3.648, 20.956], [5.917, 7.28, 18.543], [3.42, 1.82, 17.585], [1.158, 6.954, 18.997], [7.287, 3.645, 22.542], [3.19, 8.899, 22.965], [5.994, 8.897, 22.91], [4.626, 8.898, 21.436], [10.267, 3.642, 17.188], [9.878, 8.896, 21.447], [3.189, 1.896, 22.965], [9.35, 6.058, 12.848], [3.506, 3.645, 21.148], [2.243, 3.437, 17.138], [2.155, 8.674, 18.909], [2.084, 1.865, 19.146], [3.511, 7.146, 21.156], [1.527, 6.925, 14.666], [4.626, 1.897, 21.435], [7.29, 0.144, 22.542], [0.745, 1.897, 22.924], [9.878, 1.896, 21.448], [2.04, 3.644, 22.546], [6.087, 0.17, 18.826], [3.635, 4.48, 14.842], [8.759, 7.149, 21.15], [5.99, 5.396, 22.913], [2.04, 7.145, 22.546], [6.037, 7.144, 20.954], [0.789, 7.148, 20.962], [5.383, 5.424, 19.121], [3.51, 0.148, 21.149], [2.224, 5.349, 19.005], [6.593, 9.865, 14.613], [2.044, 0.145, 22.547], [2.347, 0.044, 17.421], [9.066, 8.634, 17.603], [7.745, 6.822, 17.795], [4.987, 3.388, 17.02], [7.793, 3.947, 17.736], [0.742, 5.4, 22.914], [8.782, 9.228, 13.254], [8.432, 5.398, 22.965], [4.623, 5.395, 21.438], [7.654, 5.348, 13.919], [5.994, 1.898, 22.909], [4.837, 8.946, 19.304], [6.07, 5.124, 15.212], [9.164, 5.397, 17.329], [10.442, 7.082, 17.422], [8.762, 0.145, 21.156], [0.788, 0.144, 20.966], [6.037, 0.145, 20.956], [10.146, 7.343, 14.32], [9.874, 5.399, 21.441], [3.574, 7.026, 14.898], [2.227, 3.252, 15.283], [9.565, 1.448, 15.265], [2.868, 4.714, 12.198], [5.606, 2.503, 14.635], [4.869, 1.938, 19.259], [7.317, 1.606, 18.283], [9.698, 10.306, 14.481], [0.908, 9.895, 13.919], [3.112, 0.848, 13.051], [6.201, 8.318, 12.485], [4.887, 0.541, 14.861], [8.413, 3.627, 14.247], [4.87, 0.159, 17.186], [6.234, 4.0, 10.821], [9.88, 2.712, 13.779], [7.571, 7.342, 14.446], [10.117, 8.855, 19.35], [3.583, 9.138, 17.773], [1.101, 3.401, 13.908]]}, "structure_after_r2SCAN": {"cell_angstrom": [10.5, 10.5, 28.0], "elements": "O O O O Si O Si O O O O O Si O O Si Si Si O Si Si O O O Si O Si O O Si O O O Si O O O O O Si Si O O Si O O O O O Si Si O O O O O O Si Si O Si O O O Si Si O O Si O O Si O O Hf Hf O O O O O O O O O Hf Hf O Hf O Hf Hf Hf Hf O O Hf O Hf O O O O O O O O Hf Hf O Hf Hf Hf O O O Hf O O O O O O Hf O Hf O O O O O O Hf Hf O O O Hf O O O O Hf Hf Yb Ga O Yb O O O Ga O O O Yb O O Yb Ga O O Ga O", "tags": "10110000110111101011100100001110110111110001000101110100000011100101001011211212112221121211122221221211121222221122222121121111121221211112221211111111111111111111", "positions_angstrom": [[2.534, 7.11, 10.126], [8.443, 6.073, 7.572], [6.546, 5.814, 12.001], [5.052, 0.544, 11.556], [9.724, 2.888, 8.054], [2.887, 0.908, 7.758], [4.263, 3.494, 6.726], [10.034, 6.24, 5.562], [0.922, 9.188, 9.79], [9.578, 1.618, 12.234], [4.219, 4.968, 6.059], [9.32, 6.321, 10.105], [3.689, 1.73, 8.874], [4.218, 6.716, 12.6], [0.975, 5.001, 11.281], [7.697, 0.242, 5.583], [3.738, 1.553, 11.667], [8.454, 5.959, 5.939], [7.159, 1.734, 10.806], [5.183, 3.912, 14.997], [7.31, 8.834, 13.403], [3.634, 6.554, 7.921], [2.22, 6.694, 5.756], [8.35, 3.769, 11.564], [1.938, 1.7, 6.672], [7.77, 4.581, 5.349], [6.352, 8.117, 5.843], [4.83, 7.526, 5.699], [7.313, 4.593, 9.25], [6.101, 0.614, 10.289], [9.883, 0.261, 17.214], [3.028, 2.708, 5.97], [8.922, 8.836, 8.753], [8.715, 5.324, 8.96], [8.655, 2.882, 6.866], [9.319, 2.068, 9.458], [3.613, 9.271, 14.28], [3.366, 1.879, 15.227], [2.901, 1.545, 10.276], [8.741, 2.3, 10.991], [7.491, 9.409, 8.226], [9.236, 10.458, 5.14], [0.541, 7.594, 7.657], [1.715, 8.27, 10.846], [6.641, 9.567, 5.111], [3.904, 3.24, 8.318], [10.012, 4.357, 8.688], [6.773, 9.835, 9.625], [6.643, 8.289, 7.426], [3.908, 6.483, 9.518], [5.558, 7.123, 11.72], [2.675, 9.14, 11.774], [7.672, 0.173, 7.217], [0.587, 7.534, 11.77], [0.144, 10.117, 7.424], [0.609, 8.67, 5.256], [5.844, 3.1, 6.555], [0.024, 8.908, 8.505], [0.727, 7.261, 6.057], [7.322, 1.73, 5.031], [10.312, 6.072, 11.353], [4.184, 3.072, 11.915], [4.13, 5.067, 10.283], [1.306, 0.767, 5.5], [0.179, 10.134, 5.794], [2.493, 9.827, 13.236], [0.671, 2.4, 7.472], [5.162, 7.344, 10.135], [3.73, 6.478, 6.323], [7.495, 7.1, 5.297], [5.218, 1.262, 9.097], [7.357, 3.101, 5.938], [10.212, 5.489, 18.88], [10.157, 2.142, 18.806], [7.398, 7.294, 22.103], [1.178, 3.828, 18.419], [9.609, 8.984, 15.288], [8.546, 2.044, 22.531], [4.617, 7.749, 16.701], [8.872, 3.795, 20.718], [9.321, 6.234, 15.112], [7.333, 9.275, 17.963], [3.296, 5.54, 22.529], [0.898, 3.791, 20.526], [0.859, 9.043, 22.484], [0.996, 0.254, 18.436], [9.159, 2.194, 16.931], [8.547, 9.042, 22.532], [6.209, 3.726, 18.287], [6.146, 3.796, 20.519], [6.053, 7.425, 18.179], [3.526, 1.955, 17.227], [1.266, 7.125, 18.569], [7.398, 3.794, 22.105], [3.302, 9.047, 22.528], [6.105, 9.045, 22.473], [4.738, 9.046, 20.998], [10.386, 3.804, 16.79], [9.989, 9.044, 21.009], [3.301, 2.044, 22.527], [9.453, 6.149, 12.727], [3.617, 3.794, 20.71], [2.368, 3.574, 16.787], [2.272, 8.825, 18.47], [2.173, 2.012, 18.754], [3.622, 7.294, 20.718], [1.775, 6.941, 14.38], [4.737, 2.046, 20.998], [7.401, 0.292, 22.105], [0.857, 2.045, 22.486], [9.989, 2.045, 21.01], [2.151, 3.792, 22.108], [6.205, 0.312, 18.404], [3.696, 4.561, 14.451], [8.87, 7.297, 20.713], [6.101, 5.545, 22.475], [2.151, 7.294, 22.109], [6.148, 7.292, 20.517], [0.9, 7.297, 20.524], [5.48, 5.564, 18.721], [3.621, 0.297, 20.711], [2.31, 5.51, 18.574], [6.812, 10.126, 14.218], [2.156, 0.293, 22.11], [2.429, 0.212, 17.013], [9.159, 8.775, 17.196], [7.872, 6.958, 17.48], [5.085, 3.486, 16.633], [7.922, 4.116, 17.467], [0.853, 5.548, 22.477], [8.863, 9.146, 12.898], [8.543, 5.547, 22.528], [4.735, 5.543, 21.0], [7.777, 5.541, 13.798], [6.105, 2.047, 22.472], [4.946, 9.106, 18.899], [6.052, 5.272, 14.917], [9.271, 5.544, 16.957], [10.552, 7.246, 17.019], [8.874, 0.294, 20.719], [0.9, 0.293, 20.529], [6.149, 0.293, 20.518], [10.458, 7.557, 14.005], [9.985, 5.547, 21.004], [3.862, 7.024, 14.679], [2.281, 3.35, 14.954], [9.686, 1.506, 14.962], [2.892, 4.845, 12.105], [5.747, 2.645, 14.21], [4.973, 2.065, 18.858], [7.378, 1.753, 17.794], [9.7, 10.436, 13.991], [0.945, 9.679, 13.668], [2.95, 0.886, 12.917], [6.285, 8.508, 12.143], [5.023, 0.663, 14.478], [8.53, 3.84, 14.499], [4.974, 0.29, 16.778], [6.218, 4.017, 10.855], [9.843, 2.909, 13.64], [7.246, 7.46, 14.236], [10.242, 8.99, 18.938], [3.697, 9.296, 17.334], [1.111, 3.532, 13.62]]}, "run_times": ["melt and quench of 2 cells with the learned potential PET-MAD, 64 runs (164 atoms): 2,583 to 5,877 s each on 4 vCPUs (AMD EPYC, Intel Xeon).", "r²SCAN relaxation in VASP, 128 runs (164 atoms): 961 to 6,635 s each on 16 vCPUs (AMD EPYC, Intel Xeon).", "HSE06 single point in VASP, 4 runs (164 atoms): 1,147 to 1,885 s each on 16 vCPUs (AMD EPYC, Intel Xeon)."]}